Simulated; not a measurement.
{"formula": "FeCrO3", "space_group": "R-3", "property": "magnetic ground state among collinear orders", "method": {"name": "r²SCAN+U (U = 2.5 eV on Fe and 1 eV on Cr)", "program": "dft", "known_error": "On oxides and halides with a U in our tests, it told rightly whether a magnet has a net moment or is an antiferromagnet in 158 of 184, missed measured ordered moments by 0.3 μB on average, and gave an order to 10 of 11 that really have none."}, "notes": ["The moments are spins alone, and a site's is that within a sphere whose radius is about 0.4 of its atom's shortest bond.", "In our tests on oxides, the gap in r²SCAN with a U missed measured ones by 0.5 eV on average, and was about as often too wide as too narrow."], "caution": "Some of these results are doubtful; see the notes after them.", "values": {"magnetic_order": "ferrimagnetic", "kind_of_order_is_decided_in_this_method": true, "net_moment_μB_per_formula_unit": 2.0, "magnetisation_T": 0.47, "site_moments_μB": {"Fe": 3.9, "Cr": -2.34, "O": 0.18}, "list_of_orders": [{"order": "the ground state's order (spins opposed in all of the Cr–Fe pairs at 2.79 Å, none of the Cr–Cr pairs at 2.94 Å, none of the Fe–Fe pairs at 3.00 Å, all of the Cr–Fe pairs at 3.60 Å and all at 3.81 Å)", "energy_meV_per_magnetic_atom": -133}, {"order": "spins opposed in none of the Cr–Fe pairs at 2.79 Å, all of the Cr–Cr pairs at 2.94 Å, none of the Fe–Fe pairs at 3.00 Å, none of the Cr–Fe pairs at 3.60 Å and all at 3.81 Å", "energy_meV_per_magnetic_atom": -105}, {"order": "spins opposed in all of the Cr–Fe pairs at 2.79 Å, 2/3 of the Cr–Cr pairs at 2.94 Å, 1/3 of the Fe–Fe pairs at 3.00 Å, 2/3 of the Cr–Fe pairs at 3.60 Å and 1/3 at 3.81 Å", "energy_meV_per_magnetic_atom": -93}, {"order": "parallel spins", "energy_meV_per_magnetic_atom": 0}]}, "structure": {"cell": {"a": 5.028, "c": 13.619}, "sites": [["Fe", "6c", 0, 0, 0.1409], ["Cr", "6c", 0, 0, 0.3459], ["O", "18f", 0.0064, 0.3077, 0.2519]], "relaxed_in": "r²SCAN+U (U = 2.5 eV on Fe and 1 eV on Cr)", "starting_structure": "a calculated one from the Materials Project"}, "ground_state": {"method": "r²SCAN+U", "program": "dft", "energy_above_hull_meV_per_atom": 5}, "notes_on_the_results": {"notes": ["By their coarse meshes of k-points, the list's energies can be several meV off.", "Spins are opposed in all of the Cr–Fe pairs at 2.79 Å and in none of the Cr–Cr pairs at 2.92 Å.", "This is the lowest state found from 19 collinear starts. The list's distances and energies, per Fe or Cr atom, are from rougher runs with fewer k-points, on the structure relaxed from parallel spins. With the two compared states relaxed and with the full k-points, this state lies 143 meV per Fe or Cr atom below parallel spins. The list leaves out further states, from −88 up."]}}